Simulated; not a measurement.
{"formula": "YSb", "space_group": "Fm-3m", "property": "thermal expansion", "method": {"name": "the quasi-harmonic approximation to first order (Grüneisen's relation), by finite displacements in r²SCAN+rVV10", "program": "The DFT code for the forces and stresses, with our own scripts for the phonons and their sums", "known_error": "In our test of r²SCAN on 24 metals, mostly elements, the mean coefficient near 300 K was typically 10% from the measured one, and nine in ten were within 27%."}, "notes": ["The phonons are frozen waves at 5 special wavevectors, in supercells of up to 8 atoms, with the crystal pulled and pushed by up to 0.8%.", "The modes and the stiffness are kept as at 0 K, so above 300 K a real crystal's coefficient usually rises further than these do.", "The full quasi-harmonic approximation, which lets the crystal soften as it swells and here, as a simplification, takes each frequency as a straight line in the strain, is no surer than the first order.", "In our test, a finer set of wavevectors typically moved the Grüneisen parameter of a group of modes by under 0.1, but by up to 0.4, and its mean frequency by up to 6%.", "The listed modes are at the volume of 0 K, and their Grüneisen parameters are for pressure from all sides. A single mode's is less sure than a group's, above all at a low frequency.", "Left out are defects, melting and other changes of phase, and any anharmonicity beyond the modes' shift with strain.", "A mean coefficient is over the directions, and at one temperature unless a range is named. The bulk moduli are Reuss's bound. Those at 0 and 300 K are the static lattice's at those temperatures' volumes, so they have only the softening that comes from swelling. The modes are grouped by frequency, and their Grüneisen parameters are weighted by heat capacity. Those, the thermal pressures and any compliances are at the volume of 0 K with zero-point motion, and the mean coefficient is the thermal pressure over three times the modulus there.", "Wavevectors q are in the reciprocal axes of the conventional cell.", "The values leave out spin–orbit coupling."], "structure": {"cell": {"a": 6.183}, "sites": [["Y", "4a", 0, 0, 0], ["Sb", "4b", 0.5, 0.5, 0.5]], "relaxed_in": "r²SCAN+rVV10", "starting_structure": "a measured one from the Crystallography Open Database"}, "values": {"mean_linear_expansion_at_300_K_1e-6_per_K": 9.7, "mean_linear_expansion_by_temperature_1e-6_per_K": {"100 K": 7.2, "200 K": 9.2, "300 K": 9.7, "400 K": 9.8, "500 K": 9.9, "700 K": 9.9, "1000 K": 9.9, "1300 K": 9.9}, "mean_linear_expansion_from_300_to_1000_K_1e-6_per_K": 9.9, "fully_quasi_harmonic_expansion_at_300_K_1e-6_per_K": 10.1, "mean_gruneisen_parameter_at_300_K": 1.39, "mean_frequency_by_third_of_the_modes_cm-1": {"lowest": 80, "middle": 133, "highest": 167}, "gruneisen_parameter_by_third_of_the_modes": {"lowest": 0.7, "middle": 1.7, "highest": 1.9}, "part_of_mean_expansion_by_third_of_the_modes_1e-6_per_K": {"lowest": 1.7, "middle": 3.8, "highest": 4.2}, "thermal_pressure_at_300_K_MPa_per_K": 1.9, "zero_point_swelling_percent_of_volume": 0.31, "volume_at_300_K_Å3_per_atom": 29.83, "density_at_300_K_g_per_cm3": 5.86, "static_bulk_modulus_GPa": 66, "bulk_modulus_at_0_K_GPa": 65, "bulk_modulus_at_300_K_GPa": 64, "heat_capacity_at_constant_pressure_at_300_K_J_per_K_mol_atoms": 24.5, "specific_heat_at_300_K_J_per_g_K": 0.233, "electrons_part_of_heat_capacity_J_per_K_mol_atoms": 0.1, "calculated_wavevectors": [{"at": "q = (1/4, 1/4, 1/4)", "percent_of_zone": 12.5, "modes_as_cm-1_and_gruneisen_parameter": [[68, 1.8], [68, 1.8], [92, 1.1], [154, 2.0], [154, 2.0], [188, 1.15]]}, {"at": "q = (1/2, 0, 0)", "percent_of_zone": 12.5, "modes_as_cm-1_and_gruneisen_parameter": [[49, 0.0], [49, 0.0], [122, 2.0], [152, 1.1], [165, 2.1], [165, 2.1]]}, {"at": "q = (3/4, 1/4, 1/4)", "percent_of_zone": 37.5, "modes_as_cm-1_and_gruneisen_parameter": [[88, 1.2], [98, 1.0], [107, 0.7], [150, 2.1], [159, 2.1], [174, 1.71]]}, {"at": "q = (1/2, 1/2, 0)", "percent_of_zone": 25.0, "modes_as_cm-1_and_gruneisen_parameter": [[66, -0.2], [114, 2.1], [130, 1.8], [136, 1.4], [166, 1.3], [168, 2.1]]}, {"at": "W", "percent_of_zone": 12.5, "modes_as_cm-1_and_gruneisen_parameter": [[77, -0.1], [77, -0.1], [131, 1.4], [146, 1.8], [168, 2.2], [168, 2.2]]}]}, "measured": ["The measured bulk modulus is about 58 GPa, at room temperature, by x-ray diffraction under pressure, on a powder (Hayashi et al., Solid State Communications, 2003).", "Measured: bulk modulus 58 GPa.", "Measured: density 5.97 g/cm³ (cubic).", "Measured: density 5.97 g/cm³ (298 K).", "Measured: volume 29.28 Å³/atom (diffraction)."], "ground_state": {"method": "r²SCAN+rVV10", "program": "dft", "energy_above_hull_meV_per_atom": 0, "magnetic_order": "none"}, "notes_on_the_results": {"notes": ["The wavevectors were chosen by the learned potentials PET-OMAD and PET-MAD, which give 11.4 and 13.8 × 10⁻⁶/K for the mean coefficient at 300 K, on structures that the potentials relaxed and DFT didn't. In our tests such a set typically missed a denser one's mean coefficient by 1%, and one time in ten by 4%.", "Modes with a negative Grüneisen parameter cancel under 1% of what the rest adds to the mean coefficient.", "In DFT the crystal has no imaginary mode at the wavevectors that were calculated for these numbers, near the volume that zero-point motion gives it. The electrons are smeared by 0.25 eV, which can hide an instability that comes from states near the Fermi level. The crystal is stable throughout the zone in the learned potentials PET-OMAD, PET-MAD and PET-OMat, on structures that the potentials relaxed and DFT didn't.", "A separate calculation of its harmonic spectrum, by frozen waves, found no imaginary mode at its own wavevectors."]}, "run_times": {"this_property": ["The learned potential PET-OMAD, relaxation, and quasi-harmonic phonons in supercells (2-atom unit cell): 24 s on 4 vCPUs (AMD EPYC).", "The learned potential PET-MAD, relaxation, and quasi-harmonic phonons in supercells (2-atom unit cell): 30 s on 4 vCPUs (AMD EPYC).", "The learned potential PET-OMat, relaxation, and quasi-harmonic phonons in supercells (2-atom unit cell): 28 s on 4 vCPUs (AMD EPYC).", "r²SCAN+rVV10 single point, 7 runs: from 5 s (2 atoms, 16×16×16 k-mesh) to 23 s (8 atoms, 108 k-points) on 4 vCPUs, summing to 63 s.", "r²SCAN+rVV10 single point, 11 runs (8 atoms): from 5 s (128 k-points, 530 eV cutoff) to 28 s (150 k-points) on 16 vCPUs, summing to 2.3 min.", "Together these used 46 vCPU-minutes."]}}